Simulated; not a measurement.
{"formula": "RbZr2(PO4)3", "space_group": "R-3c", "property": "phonon spectrum", "method": {"name": "harmonic phonons by finite displacements in r²SCAN", "program": "The DFT code for the forces and phonopy 4.13 for the interpolation, with our own scripts for the force constants and sums", "known_error": "In our tests of r²SCAN on insulators without moments, the highest optical frequency at Γ, without any longitudinal shift, was typically 1.3% from the measured one (91 crystals) and the entropy at 298 K 1.2% (62), with nine in ten within about 6 and 4%, but one soft polar mode was 30% too low."}, "notes": ["The force constants are from frozen waves at 4 distinct wavevectors, on a superlattice that is at least 17 Å across.", "The LO–TO splitting is from Born charges and ε∞ found by perturbation theory with r²SCAN.", "The sums over the modes are given whether or not the crystal survives to each temperature, and leave out anharmonicity and thermal expansion.", "An instability between the calculated wavevectors could be missed, as could a weak one to a uniform strain.", "The Debye temperature is that of a Debye spectrum with the same mean frequency, and can lie far from the usual one, which rests on the sound waves.", "The dispersion's lines are in the reciprocal axes of the conventional cell, and run from Γ up to the wave that doubles the primitive cell. A point with * is interpolated, which is least sure for the lowest branches, and can make a real mode imaginary. At ζ = 0 the longitudinal modes have their shift for that direction. Only the lowest and the highest modes are listed, and … stands for the rest.", "Wavevectors q are in the reciprocal axes of the conventional cell.", "The remaining notes are on the crystal's structure and ground state.", "The gap in r²SCAN is typically 20 to 30% too narrow, by our tests."], "values": {"has_imaginary_modes": false, "highest_frequency_cm-1": 1220, "optical_frequencies_at_gamma_cm-1": [43, 43, 51, 51, 52, 80, 80, 109, 111, 111, 124, 124, 125, 126, 129, 129, 136, 152, 152, 156, 156, 158, 158, 159, 169, 172, 172, 189, 202, 202, 210, 210, 232, 233, 238, 238, 261, 261, 268, 285, 285, 286, 286, 288, 297, 302, 302, 306, 310, 310, 361, 373, 373, 394, 394, 413, 417, 417, 423, 432, 432, 434, 443, 550, 550, 551, 551, 556, 561, 561, 564, 569, 581, 581, 583, 627, 629, 629, 638, 638, 649, 1001, 1001, 1010, 1010, 1010, 1010, 1014, 1014, 1015, 1022, 1025, 1025, 1028, 1032, 1032, 1051, 1051, 1052, 1052, 1053, 1078, 1190, 1199, 1220], "frequencies_at_zone_boundary_cm-1": {"q = (0, 1/2, 1)": [34, 39, 40, 42, 59, 68, 74, 90, 92, 92, 93, 94, 99, 101, 104, 107, 115, 117, 118, 133, 138, 141, 148, 150, 152, 160, 162, 175, 190, 194, 196, 208, 210, 217, 223, 225, 231, 236, 245, 250, 253, 255, 285, 286, 287, 297, 304, 306, 306, 314, 321, 322, 333, 334, 381, 382, 384, 390, 409, 411, 426, 429, 429, 436, 438, 438, 550, 551, 557, 557, 561, 563, 564, 568, 569, 575, 576, 580, 629, 630, 633, 640, 643, 647, 1002, 1005, 1008, 1010, 1011, 1012, 1012, 1013, 1019, 1020, 1025, 1030, 1031, 1032, 1050, 1051, 1053, 1059, 1060, 1063, 1175, 1199, 1204, 1208], "q = (1/2, 0, 1/2)": [34, 34, 43, 43, 64, 64, 83, 83, 88, 88, 97, 97, 104, 104, 121, 121, 128, 128, 133, 133, 149, 149, 158, 158, 171, 171, 178, 178, 187, 187, 196, 196, 207, 207, 214, 214, 216, 216, 229, 229, 238, 238, 284, 284, 293, 293, 308, 308, 312, 312, 325, 325, 350, 350, 382, 382, 399, 399, 409, 409, 426, 426, 432, 432, 436, 436, 551, 551, 560, 560, 560, 560, 565, 565, 574, 574, 578, 578, 631, 631, 632, 632, 646, 646, 1004, 1004, 1008, 1008, 1010, 1010, 1012, 1012, 1022, 1022, 1028, 1028, 1031, 1031, 1053, 1053, 1054, 1054, 1063, 1063, 1188, 1188, 1206, 1206], "q = (0, 0, 3/2)": [36, 36, 36, 36, 67, 67, 98, 98, 98, 98, 103, 103, 103, 103, 119, 119, 132, 132, 133, 133, 133, 133, 150, 150, 175, 175, 175, 175, 180, 180, 196, 196, 215, 215, 215, 215, 224, 224, 224, 224, 242, 242, 291, 291, 293, 293, 293, 293, 305, 305, 305, 305, 383, 383, 383, 383, 399, 399, 422, 422, 425, 425, 425, 425, 444, 444, 556, 556, 556, 556, 561, 561, 568, 568, 568, 568, 576, 576, 634, 634, 634, 634, 641, 641, 1005, 1005, 1005, 1005, 1010, 1010, 1010, 1010, 1016, 1016, 1031, 1031, 1031, 1031, 1051, 1051, 1051, 1051, 1067, 1067, 1190, 1190, 1211, 1211]}, "dispersion_cm-1": {"(ζ, 0, 0)": {"ζ = 0": [0, 0, 0, 43, 43, 51, 52, 55, 80, 80, 109, 111, 111, 124, 124, 125, 126, 129, 129, 136, "…", 1078, 1177, 1190, 1199, 1220], "ζ = 3/4*": [35, 35, 38, 43, 60, 67, 83, 84, 91, 93, 95, 98, 107, 110, 116, "…", 1070, 1176, 1199, 1206, 1211], "ζ = 3/2": [34, 39, 40, 42, 59, 68, 74, 90, 92, 92, 93, 93, 99, 101, 104, "…", 1063, 1175, 1199, 1204, 1208]}, "(ζ, ζ, 0)": {"ζ = 0": [0, 0, 0, 43, 43, 51, 52, 55, 80, 80, 109, 111, 111, 124, 124, 125, 126, 129, 129, 136, "…", 1078, 1177, 1190, 1199, 1220], "ζ = 1/3*": [35, 37, 39, 40, 54, 62, 73, 80, 85, 92, 96, 97, 105, 106, 110, "…", 1061, 1183, 1193, 1200, 1210], "ζ = 1/2": [34, 39, 40, 42, 59, 68, 74, 90, 92, 92, 93, 94, 99, 101, 104, "…", 1063, 1175, 1199, 1204, 1208]}, "(0, 0, ζ)": {"ζ = 0": [0, 0, 0, 43, 43, 51, 51, 52, 80, 80, 109, 111, 111, 124, 124, 125, 127, 129, 129, 136, 152, 156, 156, 156, "…", 1078, 1155, 1199, 1217, 1220], "ζ = 3/4*": [34, 34, 41, 41, 55, 59, 59, 72, 89, 89, 95, 102, 102, 111, 125, 125, 131, 136, 136, 140, 144, 144, 152, "…", 1074, 1166, 1202, 1213, 1216], "ζ = 3/2": [36, 36, 36, 36, 67, 67, 98, 98, 98, 98, 103, 103, 103, 103, 119, 119, 132, 132, 133, 133, 133, 133, 150, 150, 175, 175, 175, 175, 180, 180, 196, 196, 215, 215, 215, 215, 224, 224, 224, 224, 242, 242, 291, 291, "…", 1031, 1031, 1031, 1031, 1051, 1051, 1051, 1051, 1067, 1067, 1190, 1190, 1211, 1211]}}, "density_of_states": {"bin_width_cm-1": 100, "percent_of_modes": [10, 18, 14, 11, 8, 11, 6, 0, 0, 0, 19, 2, 2]}, "mean_frequency_cm-1": 470, "mean_frequency_by_element_cm-1": {"Rb": 71, "Zr": 235, "P": 655, "O": 496}, "debye_temperature_of_the_mean_frequency_K": 901, "widest_gap_cm-1": 352, "branch_groups": [{"branches": 42, "range_cm-1": [0, 268], "kinetic_energy_percent": {"O": 57, "Zr": 20, "Rb": 14}}, {"branches": 24, "range_cm-1": [282, 444], "kinetic_energy_percent": {"O": 83, "Zr": 12}}, {"branches": 12, "range_cm-1": [548, 583], "kinetic_energy_percent": {"O": 59, "P": 37}}, {"branches": 6, "range_cm-1": [627, 649], "kinetic_energy_percent": {"O": 67, "P": 30}}, {"branches": 14, "range_cm-1": [1001, 1033], "kinetic_energy_percent": {"O": 62, "P": 38}}, {"branches": 6, "range_cm-1": [1050, 1078], "kinetic_energy_percent": {"O": 95}}, {"branches": 4, "range_cm-1": [1155, 1220], "kinetic_energy_percent": {"O": 66, "P": 34}}], "zero_point_energy_meV_per_atom": 87.3, "vibrational_free_energy_meV_per_atom": {"50 K": 87, "100 K": 85, "200 K": 75, "298 K": 59, "600 K": -24, "1000 K": -184}, "vibrational_entropy_J_per_K_mol_atoms": {"50 K": 2.0, "100 K": 5.8, "200 K": 13.0, "298 K": 19.0, "600 K": 32.6, "1000 K": 44.2}, "isochoric_heat_capacity_J_per_K_mol_atoms": {"50 K": 3.5, "100 K": 7.7, "200 K": 13.3, "298 K": 16.7, "600 K": 21.7, "1000 K": 23.6}, "isochoric_specific_heat_at_298_K_J_per_g_K": 0.543, "mean_on_site_force_constant_N_per_m": {"Rb": 36, "Zr": 395, "P": 1015, "O": 347}, "rms_displacement_along_one_axis_at_298_K_Å": {"Rb": 0.189, "Zr": 0.065, "P": 0.072, "O": 0.114}, "rms_displacement_along_one_axis_at_0_K_Å": {"Rb": 0.061, "Zr": 0.033, "P": 0.04, "O": 0.063}, "rms_displacement_by_axis_at_298_K_Å": {"Rb": {"c": 0.086, "perpendicular to c": 0.224}, "Zr": {"c": 0.06, "perpendicular to c": 0.068}, "P": {"c": 0.07, "perpendicular to c": 0.073}, "O": {"c": 0.11, "perpendicular to c": 0.117}}}, "structure": {"cell": {"a": 8.707, "c": 24.529}, "sites": [["Rb", "6b", 0, 0, 0], ["Zr", "12c", 0, 0, 0.1511], ["P", "18e", 0.2848, 0, 0.25], ["O", "36f", 0.0262, 0.2017, 0.9004], ["O", "36f", 0.0548, 0.2143, 0.2009]], "relaxed_in": "r²SCAN", "starting_structure": "a calculated one from the Materials Cloud three-dimensional crystals database, as copied in the data set Massive Atomic Diversity"}, "ground_state": {"method": "r²SCAN", "program": "dft", "energy_above_hull_meV_per_atom": 0, "magnetic_order": "none"}, "notes_on_the_results": {"notes": ["The optical frequencies at Γ are without the shift of the longitudinal modes, which takes none above the highest.", "The zone's boundary is listed only where a wave doubles the cell. The softest mode there has 88% of its kinetic energy on Rb and 11% on O, and moves the atoms mostly perpendicular to c. Rb moves furthest."]}, "run_times": {"this_property": ["r²SCAN single point (36 atoms, 32 k-points): 23 s on 4 vCPUs (AMD EPYC).", "r²SCAN single point, 85 runs: from 13 s (36 atoms, 32 k-points) to 39 s (72 atoms, 16 k-points) on 16 vCPUs, summing to 36 min.", "r²SCAN DFPT permittivity and Born charges with their ground state (36 atoms, 25 k-points, further k-points of its own for the field's response): 22 s on 16 vCPUs (AMD EPYC).", "phonopy, phonon spectrum and thermal properties from given force constants (36 atoms): 11 s on 4 vCPUs (AMD EPYC).", "phonopy, phonon density of states from given force constants (36 atoms): 6 s on 4 vCPUs (AMD EPYC).", "phonopy, phonon dispersion from given force constants (36 atoms): 2 s on 4 vCPUs (AMD EPYC).", "Together these used 9.7 vCPU-hours."]}}